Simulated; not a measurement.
{"formula": "KGdHgS3", "space_group": "Cmcm", "property": "effective masses", "method": {"name": "r²SCAN+rVV10 without spin–orbit coupling or phonons, as the bare bands' conductivity masses, averaged over each edge's carriers at 300 K", "program": "The DFT code and BoltzTraP2 26.3.1", "known_error": "We have no test on magnets, whose masses depend strongly on the functional."}, "notes": ["A carrier's mass is the harmonic mean over directions.", "The distance to the next band is the least at one k-point, among the states within 0.1 eV of the edge.", "Spin–orbit coupling on its heavy atoms can change the masses markedly.", "The moments are held in their order, which a real crystal may have lost at 300 K. Another order, even of nearly the same energy, can halve or double a heavy mass.", "The remaining notes are on the crystal's structure and ground state.", "The gap in r²SCAN+rVV10 is typically 20 to 30% too narrow, by our tests.", "r²SCAN+rVV10 can choose the wrong magnetic order, or give one to a crystal that really has none."], "values": {"electron_mass_mₑ": 0.37, "electron_masses_by_direction_mₑ": {"along a": 0.31, "along c": 0.32, "along b": 0.53}, "electron_density_of_states_mass_mₑ": 0.36, "effective_density_of_conduction_states_at_300_K_per_cm3": 5.4e+18, "distance_to_the_next_conduction_band_of_its_spin_eV": 0.56, "hole_mass_mₑ": 1.2, "hole_masses_by_direction_mₑ": {"along b": 0.6, "along a": 2.1, "along c": 2.5}, "hole_density_of_states_mass_mₑ": 1.6, "effective_density_of_valence_states_at_300_K_per_cm3": 5.3e+19, "distance_to_the_next_valence_band_of_its_spin_eV": 0.0}, "structure": {"cell": {"a": 4.114, "b": 14.045, "c": 10.69}, "sites": [["K", "4c", 0, 0.2616, 0.25], ["Gd", "4a", 0, 0, 0], ["Hg", "4c", 0, 0.5526, 0.25], ["S", "4c", 0, 0.9342, 0.25], ["S", "8f", 0, 0.3688, 0.5445]], "relaxed_in": "r²SCAN+rVV10", "starting_structure": "a calculated one from the Alexandria database"}, "ground_state": {"method": "r²SCAN+rVV10", "program": "dft", "energy_above_hull_meV_per_atom": 58, "magnetic_order": "antiferromagnetic"}, "notes_on_the_results": {"notes": ["The magnetic cell is twice as large as the crystal's primitive cell. That folds the bands, so the next band can be the same one, brought from another wavevector."]}, "run_times": {"this_property": ["r²SCAN+rVV10 single point with band energies, 6 runs (24 atoms, 72 k-points, spin-polarised): from 54 s (bands at 32 k-points) to 3.0 min (bands at 320 k-points) on 16 vCPUs, summing to 10 min.", "BoltzTraP2, band interpolation and Boltzmann transport (24 atoms, 10 bands, 634 irreducible k-points): 17 s on 4 vCPUs (Intel Xeon).", "Together these used 2.8 vCPU-hours."]}}